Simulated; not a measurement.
{"formula": "SrAgTeI", "space_group": "R-3m", "property": "refractive index and optical absorption", "method": {"name": "r²SCAN+rVV10 by independent particles, moved to HSE06's gap, without excitons, local fields, phonons or spin–orbit coupling", "program": "dft", "known_error": "In our tests on 54 crystals with direct gaps over 1.2 eV, it missed the refractive index measured below the gap by 3% on average, while Abbe numbers were about a quarter too high, and absorption near the edge was often only half the measured."}, "notes": ["Local fields would lower the index and the absorption most for light polarised perpendicular to its layers. In our tests on four layered semiconductors, that index less the one within the layers was 0.2 to 0.6 too high, so a large birefringence may be half the real one, and a small one many times too small or of the wrong sign. If p, d or f levels of Te and I form a band edge, spin–orbit coupling mixes them, which can shrink the spread between polarisations.", "The onsets share the error of HSE06's gap. In our tests on 80 compounds of Cu or Ag, HSE06 missed the measured gap by 0.35 eV on average, and was usually too narrow.", "The remaining notes are on the crystal's structure and ground state.", "r²SCAN+rVV10 puts Cu's and Ag's filled d levels too high, so such a compound's gap is typically 0.6 to 1.1 eV too narrow, and can close.", "With spin–orbit coupling a gap in r²SCAN+rVV10 is usually too narrow, so it needn't be nearer the real one than the gap without."], "caution": "Some of these results are doubtful; see the notes after them.", "structure": {"cell": {"a": 4.681, "c": 44.051}, "sites": [["Ag", "6c", 0, 0, 0.188], ["Sr", "6c", 0, 0, 0.4131], ["Te", "6c", 0, 0, 0.1229], ["I", "6c", 0, 0, 0.2952]], "relaxed_in": "r²SCAN+rVV10", "starting_structure": "a calculated one from the Alexandria database"}, "values": {"refractive_index_at_long_wavelengths": 2.34, "electronic_permittivity": 5.48, "refractive_index_at_589_nm": 2.53, "refractive_index_at_589_nm_by_polarisation": {"across c": 2.55, "along c": 2.48}, "birefringence_at_long_wavelengths": 0.033, "birefringence_at_589_nm": 0.071, "abbe_number": null, "onset_of_direct_absorption_at_1_per_μm_eV": 2.63, "onset_above_band_gap_eV": 0.02, "onset_of_direct_absorption_at_10_per_μm_eV": 3.18, "direct_absorption_at_589_nm_per_μm": 0, "efficiency_of_an_ideal_solar_cell_0.5_μm_thick_by_direct_absorption_percent": 9.7}, "ground_state": {"method": "r²SCAN+rVV10", "program": "dft", "energy_above_hull_meV_per_atom": 21, "magnetic_order": "none"}, "notes_on_the_results": {"notes": ["Every transition is moved up by 0.42 eV, which makes the least direct gap 2.61 eV, as in HSE06. That is also its band gap.", "The transition across r²SCAN+rVV10's least direct gap, at Γ, is allowed: its Kane energy 2|p|²/m is 5.02 eV, as a mean over polarisations (7.5 across c and 0.00 along c). That is summed over the 2 transitions within about 0.03 eV of the lowest. Another strong transition lies only 0.15 eV higher, and isn't counted.", "Some polarisation reaches 1 per μm at 2.62 eV, and at 2.80 eV all of them do, a spread of 0.17 eV. By axis, it is first reached at 2.62 eV across c and 2.80 eV along c.", "Up to 10 eV, the mean ε₂, smoothed by 0.1 eV, has peaks of 8.0 at 4.2 eV, 8.1 at 5.9 eV and 5.4 at 7.9 eV.", "The mean index rises by 0.2123 from 656 to 486 nm, for an Abbe number of 7.2, which doesn't count, since the crystal absorbs at or near those wavelengths.", "Sunlight (AM1.5G) offers 4.9 mA/cm² above the band gap of 2.61 eV, of which a film 500 nm thick on a mirror, with no reflection at its front, absorbs 4.6. With only the radiative loss of a perfect absorber with that gap, a film's efficiency would be 9.7%.", "Spin–orbit coupling, which is left out, narrows the least direct gap by 0.24 eV, and may move the onsets by as much."]}, "run_times": {"this_property": ["HSE06 single point with band energies (8 atoms, 49 k-points, bands at 3 k-points): 20 s on 16 vCPUs (AMD EPYC).", "r²SCAN+rVV10 single point with independent-particle optics (8 atoms, 100 k-points, 120 bands, k·p interpolation between the k-points): 48 s on 4 vCPUs (AMD EPYC).", "r²SCAN+rVV10 single point with independent-particle optics (8 atoms, 100 k-points, 1 k-point for the optics, 27 empty bands): 28 s on 4 vCPUs (AMD EPYC).", "Together these used 10 vCPU-minutes."]}}